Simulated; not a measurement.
{"material": "amorphous SiO₂/largely crystalline HfO₂ with an oxide layer of 75% Dy and 25% Nb", "family": "dipole layers between amorphous silica and largely crystalline hafnia", "design": {"dopant": "Dy", "codopant": "Nb", "share": 25}, "added_cations_1e14_per_cm2": {"Dy": 5.44, "Nb": 1.81}, "method": "Learned potentials made this structure. NEP89 quenched the two films, and PET-MAD relaxed them, and then, with every mass set to 25 u, melted the middle of the stack at 5000 K, held it at 3200 K for 4.5 ps, cooled it to 1400 K in 9 ps and then to 100 K, and relaxed it. r²SCAN in our DFT code at 500 eV (PAW, Γ point, dipole correction) then relaxed it for up to 12 steps, towards 0.12 eV/Å. Atoms tagged 0 stayed where the potentials put them, and those tagged 2 moved as one body. The undoped stacks' and crystalline oxides' values were calculated beforehand in our DFT code, with the same PAW files. A threshold shift is the vacuum step of a blank, which is the same stack with a layer of HfO₂, less this stack's. The learned potential is poor for open 4f shells, so it melted Y in place of Dy, and only the DFT relaxation tells the two apart. There Dy is trivalent, with its 4f electrons held in the core, so their levels are left out of the gap.", "check_against_measurements": "This method missed its check: for six elements, differences between mean shifts were 0.32 V off, where 0.25 was allowed and predicting no change gives 0.44. That supports a large change's direction, and not its size. The other quantities are unchecked. Measured with Dy alone, in other stacks: about −0.25 V from a 1 nm cap, of which an unknown share reached the interface (Van Elshocht et al., Journal of Vacuum Science and Technology B 27, 209, 2009). No measured shift was compared for Nb.", "limits": "There is no silicon channel, gate metal or fixed charge, and the layer was put at the interface by hand. The potentials have no explicit long-range electrostatics. PET-MAD's energies favour large dipoles more than r²SCAN's do, so it probably exaggerates differences between layers. The slab's free faces can set its gap. The melt's height is fixed by an assumed volume for each oxide, which the added thickness mostly repeats.", "note": "This is one small glass. Its step scatters from glass to glass by 0.6 to 1.2 V, depending on the layer, so only the mean of many is a prediction. A state's shares are as our DFT code divides it among the atoms, and another division would give other shares.", "caution": "Some of these results are doubtful; see the notes after them.", "zero_of_the_shifts": "The blank only adds HfO₂ to HfO₂, which should shift nothing, yet its vacuum step lies 0.26 ± 0.05 V from that of the stack with no layer, for an unknown cause. So the zero of these shifts is unsure by about that much, and those from the blank were mostly more negative than the measured ones.", "threshold_shift_of_all_cells_V": {"mean": -0.32, "standard_error": 0.066, "cells": 128, "mean_from_the_stack_with_no_layer": -0.056}, "r2SCAN": {"vacuum_step_hafnia_less_silica_eV": -0.601, "slab_gap_eV": 3.851, "highest_filled_state_shares": {"O": 0.94, "Si": 0.0, "Hf": 0.0, "Nb": 0.01, "Dy": 0.05}, "lowest_empty_state_shares": {"O": 0.43, "Si": 0.0, "Hf": 0.11, "Nb": 0.38, "Dy": 0.08}, "threshold_shift_V": -1.039, "largest_force_left_eV_per_angstrom": 0.088, "dopants": {"Dy": {"effective_coordination_number": 4.97, "oxygen_bond_angstrom": 2.237, "share_of_its_oxygens_on_Si": 0.13, "share_of_its_oxygens_on_Hf": 0.61}, "Nb": {"effective_coordination_number": 4.09, "oxygen_bond_angstrom": 1.873, "share_of_its_oxygens_on_Si": 0.11, "share_of_its_oxygens_on_Hf": 0.44}}, "Si_O_Si_bridges": 46, "oxygens_on_one_Si": 4, "O_O_bonds": 0}, "HSE06_on_that_structure": {"vacuum_step_hafnia_less_silica_eV": -0.637, "slab_gap_eV": 4.837}, "structure_from_the_learned_potentials": {"cell_angstrom": [10.5, 10.5, 29.0], "elements": "O O Si O Si O Si O O O O Si O Si O O Si O O O O O O Si O O O O Si O O O Si Si Si O O Si O O Si O Si O O Si Si O O Si O Si Si O Si Si O O O O O O O O O O O Si O O Si Si O O Hf Hf O O O Hf Hf O O O O Hf Hf O Hf O Hf Hf O O O O O O O Hf Hf O O O O O O O O O Hf Hf O O O Hf Hf O O Hf O Hf O O O O Hf O Hf Hf O Hf Hf O O O O O Hf O Hf O O O O Nb O O Dy O Dy O Dy O O O Nb O Dy Dy O Dy O O O O", "tags": "0000110011101101010100000011000010000101101100111010111101000110010010101112212211121221222121112122111121111221121212222122211122211222121212211111111111111111111111", "positions_angstrom": [[2.664, 7.051, 7.257], [5.564, 3.476, 7.729], [6.219, 0.589, 6.759], [2.446, 10.055, 8.669], [4.442, 4.198, 11.542], [6.352, 0.31, 10.174], [6.163, 3.412, 6.228], [1.375, 8.033, 5.224], [8.215, 9.424, 11.326], [7.852, 4.944, 11.936], [0.136, 7.565, 11.904], [8.824, 4.387, 7.046], [6.757, 6.588, 9.798], [7.236, 3.482, 11.737], [7.292, 1.156, 7.871], [0.769, 5.339, 10.821], [5.41, 6.345, 5.735], [4.153, 7.202, 9.541], [6.736, 7.254, 5.425], [0.17, 9.749, 10.042], [0.376, 8.959, 7.476], [8.032, 5.595, 7.726], [9.531, 3.603, 8.287], [0.558, 3.048, 8.309], [3.46, 4.846, 8.307], [6.916, 9.828, 6.024], [5.67, 3.472, 12.352], [7.149, 2.876, 10.182], [0.179, 8.973, 5.878], [4.008, 6.889, 5.041], [3.392, 2.081, 8.329], [5.607, 4.732, 5.411], [1.307, 3.851, 11.213], [7.649, 8.38, 6.216], [3.836, 6.4, 8.184], [9.908, 4.815, 5.906], [5.872, 1.86, 5.762], [9.464, 10.408, 10.868], [5.21, 6.528, 7.333], [1.404, 7.645, 9.536], [9.74, 2.052, 12.922], [7.77, 8.082, 7.827], [5.392, 6.982, 10.569], [9.374, 6.846, 9.68], [9.162, 8.438, 5.579], [3.307, 0.58, 7.706], [8.002, 6.795, 8.793], [10.107, 0.538, 12.246], [0.329, 3.099, 12.269], [0.934, 4.253, 5.8], [2.83, 3.984, 11.865], [4.21, 3.451, 8.592], [7.366, 1.418, 9.49], [6.114, 10.48, 12.773], [1.132, 9.126, 8.887], [6.592, 9.77, 11.403], [0.987, 2.714, 5.179], [4.583, 3.475, 10.125], [1.383, 4.032, 7.33], [1.86, 5.415, 5.167], [4.829, 0.07, 7.455], [1.199, 3.02, 9.801], [8.89, 1.048, 9.905], [2.594, 0.757, 6.251], [7.766, 3.491, 6.247], [8.204, 2.4, 12.511], [0.278, 0.039, 5.371], [2.464, 6.873, 5.637], [5.74, 8.375, 11.331], [0.528, 1.597, 7.56], [0.327, 6.86, 10.454], [1.073, 1.298, 6.03], [7.544, 3.429, 20.115], [7.239, 5.224, 18.3], [8.627, 5.183, 19.862], [2.447, 8.705, 23.539], [0.977, 8.708, 22.145], [5.074, 9.771, 15.62], [8.948, 8.716, 21.938], [2.449, 1.703, 23.538], [8.654, 8.77, 19.836], [7.368, 8.36, 17.928], [7.541, 6.993, 20.122], [1.302, 10.456, 23.959], [1.978, 1.836, 18.39], [2.448, 5.201, 23.536], [10.365, 3.454, 22.423], [9.981, 1.774, 18.21], [7.702, 5.207, 23.523], [3.746, 6.954, 23.908], [5.111, 6.956, 22.433], [3.506, 1.643, 19.839], [3.745, 10.454, 23.914], [9.972, 5.004, 18.372], [1.975, 5.246, 18.359], [2.304, 10.392, 19.825], [8.948, 1.706, 21.941], [4.692, 8.464, 18.148], [0.98, 5.204, 22.14], [5.109, 10.455, 22.435], [3.413, 5.263, 19.844], [7.356, 1.978, 18.021], [4.793, 10.489, 20.203], [2.318, 7.013, 20.083], [3.694, 8.709, 21.953], [10.032, 8.743, 18.384], [10.067, 6.894, 20.249], [2.38, 3.494, 20.168], [2.406, 0.143, 16.625], [6.224, 8.707, 22.139], [5.112, 3.454, 22.432], [0.886, 3.507, 18.786], [10.072, 3.398, 20.332], [6.226, 1.704, 22.146], [4.769, 5.218, 18.309], [10.367, 6.956, 22.421], [3.451, 8.721, 19.802], [8.999, 6.959, 23.891], [6.556, 10.453, 23.957], [7.701, 8.707, 23.524], [8.952, 5.208, 21.938], [6.092, 6.904, 18.695], [1.301, 3.456, 23.959], [8.997, 10.458, 23.901], [3.698, 1.702, 21.952], [10.043, 0.015, 20.254], [0.94, 10.437, 18.187], [4.892, 3.4, 20.281], [7.703, 1.704, 23.528], [10.363, 10.458, 22.426], [3.746, 3.451, 23.908], [6.105, 3.51, 18.659], [8.665, 1.648, 19.802], [6.226, 5.207, 22.138], [6.556, 3.459, 23.954], [1.304, 6.953, 23.954], [4.855, 6.963, 20.312], [8.996, 3.457, 23.894], [0.744, 6.906, 18.596], [3.698, 5.202, 21.952], [9.001, 1.569, 16.347], [0.98, 1.707, 22.143], [6.558, 6.957, 23.952], [4.622, 2.003, 18.036], [9.847, 1.856, 14.495], [4.7, 0.264, 14.087], [4.367, 1.931, 14.776], [1.88, 7.896, 14.862], [0.78, 9.005, 13.59], [10.278, 6.708, 16.666], [8.993, 8.694, 16.325], [7.542, 10.428, 19.656], [3.196, 8.702, 16.246], [10.089, 5.204, 14.296], [4.837, 5.794, 11.538], [8.734, 3.696, 16.24], [10.167, 4.833, 16.088], [9.288, 8.219, 14.223], [6.184, 10.436, 17.824], [2.956, 2.166, 16.431], [7.692, 0.104, 16.205], [9.034, 6.454, 12.965], [10.312, 10.45, 16.413], [1.989, 8.51, 18.094], [1.084, 3.6, 16.508], [3.085, 10.129, 13.585]]}, "structure_after_r2SCAN": {"cell_angstrom": [10.5, 10.5, 29.0], "elements": "O O Si O Si O Si O O O O Si O Si O O Si O O O O O O Si O O O O Si O O O Si Si Si O O Si O O Si O Si O O Si Si O O Si O Si Si O Si Si O O O O O O O O O O O Si O O Si Si O O Hf Hf O O O Hf Hf O O O O Hf Hf O Hf O Hf Hf O O O O O O O Hf Hf O O O O O O O O O Hf Hf O O O Hf Hf O O Hf O Hf O O O O Hf O Hf Hf O Hf Hf O O O O O Hf O Hf O O O O Nb O O Dy O Dy O Dy O O O Nb O Dy Dy O Dy O O O O", "tags": "0000110011101101010100000011000010000101101100111010111101000110010010101112212211121221222121112122111121111221121212222122211122211222121212211111111111111111111111", "positions_angstrom": [[2.664, 7.051, 7.257], [5.564, 3.476, 7.729], [6.219, 0.589, 6.759], [2.446, 10.055, 8.669], [4.429, 4.181, 11.549], [6.325, 0.282, 10.163], [6.163, 3.412, 6.228], [1.375, 8.033, 5.224], [8.185, 9.404, 11.286], [7.813, 4.894, 11.874], [0.123, 7.664, 11.896], [8.824, 4.387, 7.046], [6.749, 6.572, 9.782], [7.207, 3.433, 11.725], [7.292, 1.156, 7.871], [0.657, 5.36, 10.975], [5.41, 6.345, 5.735], [4.146, 7.184, 9.544], [6.736, 7.254, 5.425], [0.138, 9.717, 9.975], [0.376, 8.959, 7.476], [8.032, 5.595, 7.726], [9.531, 3.603, 8.287], [0.558, 3.048, 8.309], [3.46, 4.846, 8.307], [6.916, 9.828, 6.024], [5.645, 3.434, 12.354], [7.107, 2.839, 10.174], [0.179, 8.973, 5.878], [4.008, 6.889, 5.041], [3.392, 2.081, 8.329], [5.607, 4.732, 5.411], [1.28, 3.856, 11.244], [7.649, 8.38, 6.216], [3.836, 6.4, 8.184], [9.908, 4.815, 5.906], [5.872, 1.86, 5.762], [9.438, 10.358, 10.809], [5.21, 6.528, 7.333], [1.41, 7.615, 9.524], [9.728, 1.962, 12.877], [7.77, 8.082, 7.827], [5.391, 6.956, 10.566], [9.376, 6.845, 9.681], [9.162, 8.438, 5.579], [3.307, 0.58, 7.706], [8.003, 6.793, 8.797], [10.098, 0.486, 12.163], [0.345, 3.013, 12.271], [0.934, 4.253, 5.8], [2.806, 4.005, 11.871], [4.21, 3.451, 8.592], [7.342, 1.387, 9.491], [6.054, 10.407, 12.765], [1.145, 9.103, 8.878], [6.568, 9.736, 11.39], [0.987, 2.714, 5.179], [4.552, 3.462, 10.131], [1.383, 4.032, 7.33], [1.86, 5.415, 5.167], [4.829, 0.07, 7.455], [1.196, 3.085, 9.8], [8.872, 1.029, 9.878], [2.594, 0.757, 6.251], [7.766, 3.491, 6.247], [8.2, 2.363, 12.49], [0.278, 0.039, 5.371], [2.464, 6.873, 5.637], [5.715, 8.35, 11.313], [0.528, 1.597, 7.56], [0.316, 6.908, 10.489], [1.073, 1.298, 6.03], [7.278, 3.02, 19.979], [6.988, 4.814, 18.154], [8.365, 4.772, 19.708], [2.159, 8.284, 23.384], [0.689, 8.288, 21.991], [4.91, 9.498, 15.553], [8.66, 8.296, 21.784], [2.161, 1.283, 23.384], [8.405, 8.37, 19.687], [7.127, 7.963, 17.816], [7.274, 6.581, 19.988], [1.014, 10.036, 23.805], [1.738, 1.424, 18.24], [2.16, 4.781, 23.382], [10.077, 3.034, 22.269], [9.748, 1.255, 18.029], [7.414, 4.786, 23.368], [3.458, 6.533, 23.754], [4.823, 6.535, 22.278], [3.251, 1.228, 19.687], [3.457, 10.034, 23.759], [9.706, 4.55, 18.211], [1.706, 4.841, 18.224], [2.028, 9.961, 19.628], [8.66, 1.285, 21.786], [4.461, 8.057, 17.99], [0.692, 4.783, 21.986], [4.821, 10.035, 22.281], [3.15, 4.86, 19.693], [7.121, 1.572, 17.894], [4.514, 10.073, 20.037], [2.049, 6.624, 19.916], [3.406, 8.289, 21.798], [9.81, 8.392, 18.227], [9.801, 6.483, 20.064], [2.12, 3.083, 20.024], [2.196, -0.225, 16.437], [5.936, 8.286, 21.985], [4.824, 3.034, 22.278], [0.644, 3.086, 18.656], [9.803, 2.95, 20.164], [5.938, 1.283, 21.992], [4.515, 4.799, 18.174], [10.079, 6.535, 22.267], [3.204, 8.309, 19.631], [8.711, 6.538, 23.736], [6.268, 10.033, 23.803], [7.413, 8.286, 23.37], [8.664, 4.787, 21.783], [5.845, 6.496, 18.561], [1.013, 3.035, 23.805], [8.709, 10.038, 23.747], [3.41, 1.282, 21.798], [9.745, -0.403, 20.138], [0.742, 10.017, 17.962], [4.624, 2.966, 20.128], [7.415, 1.284, 23.374], [10.075, 10.038, 22.271], [3.458, 3.03, 23.754], [5.864, 3.095, 18.525], [8.406, 1.22, 19.655], [5.938, 4.786, 21.984], [6.268, 3.038, 23.799], [1.016, 6.532, 23.8], [4.581, 6.55, 20.155], [8.708, 3.036, 23.74], [0.506, 6.529, 18.432], [3.41, 4.781, 21.798], [8.806, 1.166, 16.194], [0.692, 1.286, 21.989], [6.27, 6.537, 23.798], [4.373, 1.587, 17.888], [9.828, 1.587, 14.422], [4.562, 0.001, 14.023], [4.193, 1.668, 14.671], [1.554, 7.656, 14.77], [0.468, 9.059, 13.808], [9.993, 6.298, 16.548], [8.72, 8.272, 16.216], [7.268, 10.017, 19.53], [3.027, 8.339, 16.05], [9.961, 4.801, 14.228], [4.843, 5.77, 11.539], [8.47, 3.257, 16.082], [9.913, 4.403, 16.008], [9.039, 7.932, 14.12], [5.944, 10.041, 17.702], [2.742, 1.823, 16.306], [7.506, -0.288, 16.099], [9.195, 6.223, 12.865], [10.136, 9.972, 16.077], [1.778, 8.095, 17.873], [0.834, 3.175, 16.408], [2.958, 9.837, 13.546]]}, "notes_on_the_results": {"known_limit": "Where our DFT code holds a lanthanide's 4f shell in the core, it uses pslibrary's PAW files with an added f projector. That projector was set by agreement with VASP, so a repeat in VASP isn't wholly independent. "}, "run_times": ["melt and quench of 2 cells with the learned potential PET-MAD, 64 runs (166 atoms): 2,020 to 5,031 s each on 4 vCPUs (AMD EPYC, Intel Xeon).", "r²SCAN relaxation in our DFT code, 128 runs (166 atoms): 117 to 952 s each on 16 vCPUs (AMD EPYC, Intel Xeon).", "HSE06 single point in our DFT code, 4 runs (166 atoms): 514 to 1,185 s each on 16 vCPUs (AMD EPYC, Intel Xeon)."]}